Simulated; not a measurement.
{"stack_from_the_bottom_up": "Ir(001) | about 7.5 Cl atoms per nm² | Ir(001)", "subject": "The electrical resistance and the adhesion of a join that holds foreign atoms, such as an etch, a precursor or the air leaves, as at the floor of a via in a chip's wiring.", "series": ["Conductors on both sides of about 7.5 Cl atoms per nm² (what changes is the conductor)", "About 7.5 foreign atoms per nm² between two crystals of Ir(001) (what changes is their element)"], "method": {"structure": "Plane-wave PAW r²SCAN in our DFT code, at 0 K, with a smooth cutoff centred on 570 eV and no spin–orbit coupling. The slab has 82 atoms and 59 Å², with vacuum beyond it and a dipole correction. Its crystals share one plane lattice, at which each bulk was relaxed along the normal. Each lead's outer planes keep that bulk's spacing, and the upper ones move as one block. The rest was relaxed with 16 k-points in the plane and 0.2 eV of Gaussian smearing, without spin.", "search": "The learned potentials PET-MAD-XS and PET-MAD proposed forms, in 1,980 relaxations and short anneals. Those varied each crystal's translation and twin, the foreign atoms' places, and the number of each lead's atoms at its face (by whole formula units), which come from or go to its bulk. The first, independent searches ended 0.00, 0.09, 0.09 and 0.13 J/m² over PET-MAD's lowest, and others went on from their forms, so a lower one may well exist. r²SCAN relaxed 12 forms, and the lowest that kept both leads' crystals whole is given. The faces, their orientation and the repeat were chosen, and the foreign atoms were kept at the join and from forming a gas's molecules, so their loss wasn't tried.", "resistance": "Landauer transmission at zero bias between two semi-infinite perfect crystals, from plane-wave PAW DFT in our DFT code, in r²SCAN, PBEsol, LAK (the meta-GGA of Lebeda, Aschebrock and Kümmel) and PBEsol+SOC (with spin–orbit coupling), all on one structure. The junction's potential comes from a slab of 178 atoms, with about 15 Å or more of each crystal, k-points that span 38 Å or more, a Gaussian smearing of 0.1 eV and no search for lower electronic states. Each crystal's potential comes from a bulk run of its own. The plane waves fade out smoothly around 570 eV in r²SCAN, 390 eV in PBEsol, 570 eV in LAK and 390 eV in PBEsol+SOC. The conductance per area, G, is averaged over the electrons' energies at 300 K, with the atoms at rest, and is summed over 74 inequivalent k-points in r²SCAN, on a fixed mesh of 12×12. With G₁ and G₂ the perfect crystals' ballistic conductances, the specific resistance is 1/G − (1/G₁ + 1/G₂)/2, a formula that takes the arriving electrons' directions to be randomised. 1 fΩ m² is 10⁻¹⁵ Ω m².", "adhesion": "The work of separation is the least that was found for a cut at the join, with the foreign atoms free to take any place on either face, so a fast crack may need more. The leads' atoms only relax after each such move, though that can rebuild a face. None comes from or goes to the bulk on parting, so the faces keep any vacancies of the join. The potentials relaxed 1,246 partings, and r²SCAN their best 6. Those came from two independent searches, whose works differed by 0.05 J/m² (2.3%). They tried other places for the foreign atoms only in cuts that ran among them or within about a plane of the nearest, though then from any depth, and only relaxed the other cuts. Each half keeps the stack's plane lattice, and was shaken and relaxed by r²SCAN, with no other search for reconstructions. The energies are single points with 30 k-points and 0.15 eV of smearing, extrapolated to none, each with a search for lower electronic states, which tries other magnetic orders in r²SCAN only. PBEsol and RPBE use r²SCAN's structures, scaled evenly to their own mean volume of the two leads."}, "checks_and_errors": {"resistance": "This method missed its lab check. On sharp joins of 27 pairs of elemental metals, the main method differed from the resistances measured in cold, mostly sputtered multilayers by a factor of 1.8 on average, with 16 too high, and several off by over threefold. A magnet counted by a quarter of the sum of its two spins' resistances. Without the 4 pairs that mix most in those samples the mean factor was 1.6. Where two pairs' measurements differ by over 75%, it ordered them rightly 83% of the time. Through a layer of h-BN it was many orders of magnitude under the one measurement, whose transferred sheet may not have been in clean contact. We found no usable measurement for a conducting liner, a residue or a compound's join. As a second code, SIESTA with TBtrans repeated 88 of our smaller junctions in PBEsol, on the same structures and by the same formula. Of those, 53 had a liner or residue, and 81 were drawn at random. It gave no result on 2 more. It hadn't finished 2 more. Our DFT code's whole resistance differed from SIESTA's by a median 1.9%, and by at most 17%.", "adhesion": "Works of adhesion missed our lab check, on 12 similar pairs, nearly all with Cu. Clean cells at 0 K differed from the measurements, most of which were made hot, by 99% of their size on average (10 too high).", "our_tests_of_these_stacks": "In 12 stacks, longer leads with refined k-points moved the resistance by under 4%, but by 9% through graphene. In eight, denser k-points moved the work by under 1%. The structure is far less sure. Nearly tied forms have differed twofold in resistance. In ten such joins a repeat of 1.6 to 2 times the area, with nearly the same amount, changed the resistance by a median 11% and by up to 33%. It changed the work by a median 11% and by up to 43%, except that the weakest join's doubled. Those changes include any misses of the searches. In 12 drawn at random, a search of twice the effort from another seed ended over 0.01 J/m² lower twice and higher twice, by up to 0.09 J/m² (about 4% of a typical work). ", "limits": "A join with foreign atoms is in the lowest form that was found with the conductors' faces free to rearrange, and not as a process would leave it. Leads of one conductor are aligned or twinned, so their clean join has no ordinary grain boundary and little or no resistance, whereas two conductors' has its own. The repeat is too small for wide islands. Semilocal functionals can make an oxide or a halide conduct too well."}, "layers_in_r²SCAN": {"lower Ir": {"crystal": "fcc", "surface_cells": 8, "principal_strains_in_the_plane_percent": [0.0, 0.0], "strain_along_the_normal_percent": 0.0}, "Cl": {"atoms": {"Cl": 4}, "atoms_per_nm2": 6.8, "range_of_their_heights_A": 0.0}, "upper Ir": {"crystal": "fcc", "surface_cells": 8, "principal_strains_in_the_plane_percent": [0.0, 0.0], "strain_along_the_normal_percent": 0.0, "least_angle_between_its_closest_rows_and_those_of_the_crystal_below_deg": 0}, "the_conductor's_atoms_at_the_join_beyond_two_perfect_faces": -2}, "resistance": {"by_method": {"r²SCAN": {"specific_resistance_fOhm_m2": 1.3, "conductance_per_fOhm_m2": 0.5578, "perfect_crystal's_ballistic_conductance_per_fOhm_m2": 2.02, "percent_of_channels_reflected": 72.4, "change_in_the_resistance_on_every_other_k_point_percent": -2.5}, "PBEsol": {"specific_resistance_fOhm_m2": 1.22, "conductance_per_fOhm_m2": 0.583, "perfect_crystal's_ballistic_conductance_per_fOhm_m2": 2.04, "percent_of_channels_reflected": 71.4, "change_in_the_resistance_on_every_other_k_point_percent": -1.2}, "LAK": {"specific_resistance_fOhm_m2": 1.4, "conductance_per_fOhm_m2": 0.5252, "perfect_crystal's_ballistic_conductance_per_fOhm_m2": 1.98, "percent_of_channels_reflected": 73.5, "change_in_the_resistance_on_every_other_k_point_percent": -2.8}, "PBEsol+SOC": {"specific_resistance_fOhm_m2": 1.27, "conductance_per_fOhm_m2": 0.5612, "perfect_crystal's_ballistic_conductance_per_fOhm_m2": 1.94, "percent_of_channels_reflected": 71.0, "change_in_the_resistance_on_every_other_k_point_percent": 0.4}}, "range_across_methods_as_percent_of_their_mean": 13.5, "what_it_adds_to_a_via_of_10_by_10_nm_in_r²SCAN_ohm": 13.0}, "adhesion": {"the weakest cut": {"work_of_separation_J_m2": {"r²SCAN": 2.01, "PBEsol": 2.24, "RPBE": 1.13}, "Cl_atoms_on_each_half": {"lower": 2, "upper": 2}, "outer_layers_of_each_relaxed_half_ending_at_its_face": {"lower": "6 Ir / 1 Cl + 1 Ir / 1 Cl", "upper": "6 Ir / 1 Cl + 1 Ir / 1 Cl"}, "work_functions_of_the_parted_faces_in_r²SCAN_eV": {"lower half": 5.68, "upper half": 5.67}}}, "other_low_forms": [{"r²SCAN_energy_over_the_given_form_J_m2": 0.111, "the_conductor's_atoms_at_the_join_beyond_two_perfect_faces": 2, "r²SCAN_specific_resistance_fOhm_m2": 0.676}, {"r²SCAN_energy_over_the_given_form_J_m2": 0.114, "the_conductor's_atoms_at_the_join_beyond_two_perfect_faces": 2, "r²SCAN_specific_resistance_fOhm_m2": 0.741}], "with_copper_for_comparison": {"Cu(111) | about 7.5 Cl atoms per nm² | Cu(111)": {"specific_resistance_fOhm_m2": {"r²SCAN": 3.69, "PBEsol": 2.92, "LAK": 4.34}, "work_of_separation_J_m2": {"r²SCAN": 0.26, "PBEsol": 0.26}}}, "bonds_and_charges_in_r²SCAN": {"Cl": {"its_atoms": {"Cl": {"atoms": 4, "mean_bader_charge_e": -0.36}}, "their_neighbours": {"Cl-Cl": {"shortest_A": 2.86}, "Cl-Ir": {"shortest_A": 2.33, "within_2.92_A": {"for_each_atom": 2.0, "mean_A": 2.33}}}, "the_leads'_atoms_within_its_range_of_heights": {"Ir": {"atoms": 2, "mean_bader_charge_e": -0.01}}, "the_leads'_atoms_that_it_touches_beyond_that_range": {"Ir": {"atoms": 8, "mean_bader_charge_e": 0.12}}}, "the leads' deeper relaxed planes": {"lower Ir": {"Ir": {"atoms": 16, "mean_bader_charge_e": 0.01}}, "upper Ir": {"Ir": {"atoms": 16, "mean_bader_charge_e": 0.01}}}, "net_bader_charge_e_per_nm2": {"Cl": -2.5}}, "notes": ["From the bottom up, the repeat's layers of atoms around the Cl are 8 Ir / 6 Ir / 4 Cl + 2 Ir / 6 Ir / 8 Ir, with 1.8, 1.9, 1.9 and 1.8 Å between their mean heights. The plane there that the fewest bonds between the leads' atoms cross has 25% as many as in the lower crystal, counting a bond as fading from 2.8 to 3.13 Å.", "r²SCAN found moments of up to 0.2 μB in the lower half and 0.2 μB in the upper half, counting the slab's far faces. The other methods' single points lost them, so those moments may be an artefact of r²SCAN."], "structure": {"about": "The relaxed slab. Its first 16 atoms and its next 16 are perfect crystal, which the lower and the upper lead continue.", "cell_A": [[7.69, 0.0, 0.0], [0.0, 7.69, 0.0], [0.0, 0.0, 33.0]], "atoms_A": [["Ir", 0.0, 0.0, 8.422], ["Ir", 1.922, 1.922, 8.422], ["Ir", 3.845, 3.845, 8.422], ["Ir", 5.767, 5.767, 8.422], ["Ir", 1.922, 5.767, 8.422], ["Ir", 3.845, 0.0, 8.422], ["Ir", 5.767, 1.922, 8.422], ["Ir", 0.0, 3.845, 8.422], ["Ir", 5.767, 0.0, 6.5], ["Ir", 0.0, 1.922, 6.5], ["Ir", 1.922, 3.845, 6.5], ["Ir", 3.845, 5.767, 6.5], ["Ir", 0.0, 5.767, 6.5], ["Ir", 1.922, 0.0, 6.5], ["Ir", 3.845, 1.922, 6.5], ["Ir", 5.767, 3.845, 6.5], ["Ir", 1.917, 1.925, 23.557], ["Ir", -0.005, 0.002, 23.557], ["Ir", 5.762, 5.77, 23.557], ["Ir", 3.84, 3.847, 23.557], ["Ir", -0.005, 3.847, 23.557], ["Ir", 5.762, 1.925, 23.557], ["Ir", 3.84, 0.002, 23.557], ["Ir", 1.917, 5.77, 23.557], ["Ir", -0.005, 1.925, 25.479], ["Ir", 5.762, 0.002, 25.479], ["Ir", 3.84, 5.77, 25.479], ["Ir", 1.917, 3.847, 25.479], ["Ir", 5.762, 3.847, 25.479], ["Ir", 3.84, 1.925, 25.479], ["Ir", 1.917, 0.002, 25.479], ["Ir", -0.005, 5.77, 25.479], ["Ir", 5.8, 7.657, 14.075], ["Ir", 7.659, 1.879, 14.097], ["Ir", 7.655, 5.802, 14.076], ["Ir", 3.888, 5.797, 14.098], ["Ir", 5.84, 5.843, 15.99], ["Ir", 1.877, 7.662, 14.099], ["Ir", 5.797, 3.89, 14.097], ["Ir", 3.845, 0.022, 12.29], ["Ir", 5.746, 1.922, 12.288], ["Ir", 0.02, 3.847, 12.288], ["Ir", 1.92, 5.747, 12.29], ["Ir", 5.741, 5.743, 12.226], ["Ir", 0.025, 0.025, 12.227], ["Ir", 1.943, 1.944, 12.276], ["Ir", 3.824, 3.824, 12.276], ["Ir", 1.917, -0.006, 10.337], ["Ir", 3.843, 1.923, 10.378], ["Ir", 5.774, 3.85, 10.337], ["Ir", 0.006, 5.762, 10.31], ["Ir", 3.849, 5.774, 10.337], ["Ir", 5.76, 0.006, 10.31], ["Ir", -0.007, 1.918, 10.337], ["Ir", 1.924, 3.845, 10.378], ["Ir", 7.655, 1.88, 17.883], ["Ir", 5.797, 7.658, 17.903], ["Ir", 3.885, 5.798, 17.881], ["Ir", 7.652, 5.803, 17.904], ["Ir", 1.874, 7.663, 17.882], ["Ir", 7.612, 7.617, 15.99], ["Ir", 5.793, 3.891, 17.883], ["Ir", 5.742, 1.923, 19.692], ["Ir", 3.842, 0.023, 19.69], ["Ir", 1.917, 5.748, 19.69], ["Ir", 0.016, 3.848, 19.692], ["Ir", 3.819, 3.826, 19.703], ["Ir", 1.939, 1.946, 19.703], ["Ir", 0.021, 0.027, 19.753], ["Ir", 5.737, 5.745, 19.753], ["Ir", 3.839, 1.925, 21.601], ["Ir", 1.913, -0.004, 21.642], ["Ir", 0.002, 5.764, 21.67], ["Ir", 5.77, 3.852, 21.642], ["Ir", 1.919, 3.847, 21.601], ["Ir", 7.678, 1.92, 21.642], ["Ir", 5.756, 0.008, 21.67], ["Ir", 3.845, 5.776, 21.642], ["Cl", 5.028, 2.758, 15.989], ["Cl", 2.75, 5.036, 15.989], ["Cl", 0.733, 3.012, 15.99], ["Cl", 3.012, 0.734, 15.991]]}, "run_times": ["r²SCAN relaxation of a bulk crystal, in our DFT code (1 atoms): 8 s on 8 vCPUs (AMD EPYC).", "r²SCAN relaxation of the bulk crystals on their common plane lattice, in our DFT code (1 atoms): 7 s on 16 vCPUs (AMD EPYC).", "search for the stack's forms with the learned potentials PET-MAD-XS and PET-MAD, 7 runs (82 to 86 atoms): 651 to 2,838 s each on 16 vCPUs (AMD EPYC, Intel Xeon).", "r²SCAN relaxation of the stack, in our DFT code, 12 runs (81 to 87 atoms): 257 to 1,362 s each on 16 vCPUs (AMD EPYC, Intel Xeon).", "r²SCAN single point of a strained bulk crystal, in our DFT code (1 atoms): 21 s on 16 vCPUs (Intel Xeon).", "r²SCAN single point, in our DFT code, 3 runs (41 to 82 atoms): 2,403 to 2,653 s each on 16 vCPUs (Intel Xeon, Intel Xeon Platinum 8259CL).", "r²SCAN single point, in our DFT code, in which at least one calculation stopped for want of memory, 2 runs: 1,657 to 2,291 s each on 16 vCPUs (Intel Xeon).", "r²SCAN single point, in our DFT code, 2 runs (86 atoms): 53 to 61 s each on one H100.", "search for the weakest cut with the learned potentials PET-MAD-XS and PET-MAD, 2 runs (82 atoms): 268 to 322 s each on 16 vCPUs (AMD EPYC, Intel Xeon).", "r²SCAN relaxation of one of the parted halves, in our DFT code, 12 runs (40 to 42 atoms): 121 to 724 s each on 16 vCPUs (AMD EPYC, Intel Xeon).", "PBEsol relaxation of a bulk crystal, in our DFT code (1 atoms): 5 s on 16 vCPUs (AMD EPYC).", "PBEsol single point, in our DFT code, 3 runs (41 to 82 atoms): 255 to 863 s each on 16 vCPUs (AMD EPYC, Intel Xeon, Intel Xeon Platinum 8259CL).", "RPBE relaxation of a bulk crystal, in our DFT code (1 atoms): 8 s on 16 vCPUs (AMD EPYC).", "RPBE single point, in our DFT code, 3 runs (41 to 82 atoms): 283 to 955 s each on 16 vCPUs (AMD EPYC).", "r²SCAN transmission in our DFT code, 3 runs (178 to 182 atoms): 89 to 97 s each on one H100.", "PBEsol transmission in our DFT code (178 atoms): 62 s on one H100.", "LAK transmission in our DFT code (178 atoms): 99 s on one H100.", "PBEsol+SOC transmission in our DFT code (178 atoms): 344 s on one H100."]}